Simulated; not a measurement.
{"step": "Rh(EtCp)(cod)* + O* → Rh(EtCp)* + cyclo[CH(O)CH2CH2CHCHCH2CH2CH]*", "abbreviations": {"EtCp": "ethylcyclopentadienyl, C7H9", "cod": "1,5-cyclooctadiene, C8H12"}, "face": "Rh(100)", "about": "Part of a network of reactions for the thermal atomic layer deposition of Rh on itself. The slab was cut from the crystal at rev-vdW-DF2's lattice (a = 3.811 Å), and is 7.6 Å thick, with its lowest 60% of atoms held. In rev-vdW-DF2 its surface energy is 14% above that of the lowest face that was tried, (111). In rev-vdW-DF2's tests of this slab with Cl, CO and an adatom, a finer k-mesh than the energies' moved an energy of adsorption by up to 0.01 eV (0.6%), a wider cell (where the site was the same) by 0.007 eV (0.4%), and more held layers by 0.02 eV (1.1%), where the percentages are of those energies' mean size.", "method": "Plane-wave PAW DFT in our DFT code. rev-vdW-DF2 made the structures and vibrations, from starts that learned potentials proposed, and r²SCAN+rVV10, optB88-vdW and RPBE are single points on those structures. optB88-vdW is close kin to rev-vdW-DF2, so their agreement shows little, and RPBE has no dispersion, so it binds large fragments too weakly. A star marks what is adsorbed. Each fragment is alone in its cell on a clean face, where a film that grows is crowded and rough. Energies are electronic, with no zero-point energy unless they say so. The slab is Rh125, with its lowest 75 atoms held, in a cell of 1.82 nm² by 27.5 Å, with a dipole correction. Its k-mesh is 2×2 shifted for structures and 3×3 shifted for energies, which are extrapolated from a Gaussian smearing of 0.2 eV. Each energy had a search for lower electronic states. rev-vdW-DF2's also tested for a magnet, and the other methods have spin only where it found one. Wavenumbers are with the slab held still, so by the reduced mass the stretch of a bond to one of its atoms is too low, by up to about half where that atom is much the lighter. Reactants and products are each at their lowest found, and apart, from runs that aren't among those timed here. For a metal complex that any cycle doses, a whole silane, H2, O2, O3 and N2O, that is only among the forms in which it lands from the gas. Atoms count as bonded within 1.22 times the sum of their covalent radii plus 0.1 Å, and hollows of different stacking aren't told apart.", "search": "The learned potential PET-MAD began 64 scans, and refined the lowest. Another learned potential climbed from 32 copies of the lowest tops. DFT tried 2 of the lowest paths, and a lower one may exist. Moves between sites and conformers are taken to be faster than the step. One calculator jumped between all these structures, which is the likely cause of any warning on its trajectory's energy.", "known_errors": ["Against 15 barriers of small molecules on Ru, Rh, Ir and NiAl, derived from measurements (three are those of functionals that match molecular beams, one of them RPBE), the mean absolute error was 0.41 eV (46% of the mean size) in rev-vdW-DF2, 0.50 (55%) in r²SCAN+rVV10, 0.35 (39%) in optB88-vdW and 0.16 (18%) in RPBE. On average rev-vdW-DF2 put the 7 from the gas 0.56 eV (77%) too low, the 5 splittings on the surface 0.29 eV (31%) too low and the 3 recombinations 0.28 eV (22%) too high. In rev-vdW-DF2, 29 differences between them of over 0.2 eV (0.87 on average) were 58% off, and 86% had the right sign. So rev-vdW-DF2 missed our pass mark (0.2 eV and 25%, with differences under 50% off and 85% right in sign). RPBE met it. Trends between faces are barely tested. No measured case had a halogen, a precursor or a large ligand, or was on Mo or a silicide.", "In all 26 whole reactions that were checked against tabulated enthalpies (of metal halides, carbonyls and RuO₄), all four methods put the way from the gaseous precursor to the film too far uphill, by a mean 1.6 to 1.9 eV a molecule (47% to 57% of the mean size). Their spread doesn't show this error, and how it's shared among the steps is unknown.", "A random 162 steps were searched again on PET-MAD alone, about three times as hard and from another seed. In rev-vdW-DF2 its top was over 0.1 eV lower (about 14% of a typical barrier) in 24, and that much higher in 11. Only 10 of the lower ones were converged saddles that lead to the products, and those were at most 0.5 eV lower.", "As a test of the program alone, VASP made r²SCAN+rVV10 single points on the same structures for 1099 steps of smaller fragments without spin. Its barriers differed from our DFT code's by a mean 0.004 eV (0.6% of their mean size), and by at most 0.03."], "outcome": "On the lowest proposed path DFT couldn't converge this step's saddle, so the barrier is only an estimate, which may be too high or too low. The top is no stationary point: DFT relaxed it with its reacting coordinates held where PET-MAD's path was highest, and with springs on any other bond within the adsorbate that was about to part. Its distances from the slab were held too, as a first relaxation slid away from that point or was otherwise unsound. ", "reaction_energy_eV": {"rev-vdW-DF2": -1.58, "r²SCAN+rVV10": -1.85, "optB88-vdW": -1.51, "RPBE": -0.9, "range": "0.95 eV, 65% of their mean size (0.34 eV without RPBE)", "signs": "agree"}, "in_rev-vdW-DF2": {"apart": {"Rh(EtCp)(cod)*": "C to 1 Rh (×4)", "O*": "O to 4 Rh", "Rh(EtCp)*": "Rh to 4 Rh", "cyclo[CH(O)CH2CH2CHCHCH2CH2CH]*": "O to 2 Rh; C to 2 Rh (×2); H to 1 Rh (×2); C to 1 Rh"}, "at_the_top": {"bonds_to_the_slab_Å": {"Rh1–Rh(s)": [3.0], "C9–Rh(s)": [2.05], "C10–Rh(s)": [2.21, 2.21], "H11–Rh(s)": [2.0], "C12–Rh(s)": [2.5], "H13–Rh(s)": [2.01], "C14–Rh(s)": [2.18], "C16–Rh(s)": [2.18], "C18–Rh(s)": [2.06], "C20–Rh(s)": [2.05], "O38–Rh(s)": [1.89, 1.92]}, "own_bonds_Å": {"C2–C6": 1.52, "C6–C9": 1.52, "Rh1–C10": 1.99, "C9–C10": 1.5, "Rh1–H11": 1.69, "C10–H11": 1.28, "Rh1–C12": 2.23, "C10–C12": 1.47, "C12–C14": 1.46, "C9–C16": 1.48, "C14–C16": 1.43, "C18–C20": 1.49, "C20–C22": 1.52, "C22–C25": 1.55, "C25–C28": 1.5, "C28–C30": 1.34, "C30–C32": 1.51, "C18–C35": 1.51, "C32–C35": 1.55}, "bader_charge_e": -0.92, "bader_charges_e": {"Rh1": 0.16, "C2": 0.01, "C6": 0.05, "C9": -0.06, "C10": -0.24, "C12": -0.14, "C14": -0.08, "C16": -0.09, "C18": -0.06, "C20": -0.09, "C22": 0.03, "C25": 0.05, "C28": -0.04, "C30": -0.05, "C32": 0.04, "C35": 0.04, "O38": -0.73}, "work_function_eV": {"clean": 5.37, "with_it": 4.38}, "d_band_centre_of_the_bonded_atoms_when_clean_eV": -1.69, "largest_move_of_a_slab_atom_Å": 0.27, "wavenumbers_cm-1": "71i 58i 20 33 38 54 60 97 100 110 118 151 154 168 175 201 209 213 250 265 295 321 350 380 391 406 463 475 492 504 552 559 571 591 628 637 672 704 713 744 751 765 775 783 792 806 860 865 866 906 915 933 955 966 967 974 989 1004 1017 1023 1038 1052 1056 1078 1108 1128 1155 1162 1177 1186 1202 1214 1231 1234 1267 1277 1289 1294 1305 1307 1320 1327 1333 1342 1368 1377 1379 1395 1409 1413 1421 1458 1587 1641 2597 2627 2689 2737 2817 2889 2898 2924 2926 2929 2939 2939 2949 2961 2991 3003 3024 3050 3050 3097"}}, "notes": ["Rh(EtCp)(cod)* is taken as it lands from the gas, with no full bond from its Rh to the slab. A form with one may be much lower, and may be the one in which it lands on another face.", "Whatever has over nine atoms other than H is in a wider cell than the rest. Each energy is taken against its own cell's clean slab."], "run_times": ["a search for a fragment's poses with the learned potential PET-MAD (162 atoms): 2,110 s on 16 vCPUs (AMD EPYC).", "a search for a step's saddles with the learned potential PET-MAD (163 atoms): 10,750 s on 16 vCPUs (Intel Xeon).", "rev-vdW-DF2 search for a saddle and its ends in our DFT code, with the learned potential PET-MAD choosing the steps (163 atoms): 38,401 s on 16 vCPUs (Intel Xeon).", "rev-vdW-DF2 relaxation of a slab in our DFT code (125 atoms): 209 s on 16 vCPUs (Intel Xeon).", "a run of our DFT code that needed more memory, 2 runs (125 to 163 atoms): 455 to 1,071 s each on 16 vCPUs (Intel Xeon).", "rev-vdW-DF2 single point on a slab in our DFT code, with a search for lower electronic states, 2 runs (125 to 163 atoms): 957 to 1,100 s each on 32 vCPUs (Intel Xeon).", "r²SCAN+rVV10 single point on a slab in our DFT code, with a search for lower electronic states, 2 runs (125 to 163 atoms): 551 to 760 s each on 16 vCPUs (Intel Xeon).", "optB88-vdW single point on a slab in our DFT code, with a search for lower electronic states, 2 runs (125 to 163 atoms): 224 to 288 s each on 16 vCPUs (AMD EPYC, Intel Xeon).", "RPBE single point on a slab in our DFT code, with a search for lower electronic states, 2 runs (125 to 163 atoms): 101 to 233 s each on 16 vCPUs (AMD EPYC, Intel Xeon).", "rev-vdW-DF2 single point on a slab in our DFT code, with a search for lower electronic states (125 atoms): 273 s on 16 vCPUs (Intel Xeon).", "searches for saddles and their ends with a learned potential, and not DFT (163 atoms): 31 s on one shared H100.", "rev-vdW-DF2 relaxation of a held top in our DFT code, with the learned potential PET-MAD choosing the steps (163 atoms): 408 s on 16 vCPUs (Intel Xeon).", "rev-vdW-DF2 force constants of an adsorbate by finite differences in our DFT code, 7 runs (163 atoms): 2,249 to 3,903 s each on 16 vCPUs (Intel Xeon)."]}